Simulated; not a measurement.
{"formula": "Sr2CaP2", "space_group": "Cmc2_1", "property": "Pockels effect", "method": {"name": "r²SCAN perturbation theory for χ⁽²⁾, the Raman tensors and the Born charges, and r²SCAN+rVV10 finite displacements for the vibrations at Γ, in a clamped cell at 0 K and at low optical frequency", "program": "The DFT code, with our own scripts for combining those by Veithen, Gonze and Ghosez's formula", "known_error": "In our tests on ten bulk crystals with gaps over 1.5 eV in r²SCAN, a main entry was typically 16% from the measured one and 0.6 to 1.3 times it, but three or four times off against films of AlN and GaN, and other entries were rougher."}, "notes": ["r is in Voigt's notation, with x, y and z along a, b and c. Symmetry gives the entries that aren't listed, and all change sign in the inverted crystal.", "Each largest value is over all polarisations of the light and directions of the field. The field's sense, which isn't given, is the one that makes r positive, and its parts' signs follow that.", "A field E changes the refractive index n by −n³rE/2.", "The remaining notes are on the crystal's structure and ground state.", "The gap in r²SCAN+rVV10 is typically 20 to 30% too narrow, by our tests."], "values": {"largest_r_pm_per_V": 2.2, "largest_n3r_pm_per_V": 34.8, "largest_n3r_over_the_permittivity_along_the_field_pm_per_V": 2.39, "of_the_largest_r": {"light_polarised": "along b", "field": "along c", "electrons_part_pm_per_V": 0.61, "ions_part_pm_per_V": 1.59, "clamped_permittivity_along_the_field": 14.6, "vibrations_that_give_most": [{"frequency_cm-1": 178, "part_pm_per_V": 1.06, "kinetic_energy": "88% on P"}, {"frequency_cm-1": 285, "part_pm_per_V": 0.53, "kinetic_energy": "57% on P and 39% on Ca"}, {"frequency_cm-1": 210, "part_pm_per_V": -0.49, "kinetic_energy": "66% on P and 31% on Ca"}]}, "r_pm_per_V": {"r23": 2.2, "r13": 1.38, "r42": 1.19, "r33": -1.18, "r51": 0.64}, "electrons_parts_pm_per_V": {"r23": 0.61, "r13": 0.25, "r42": 0.6, "r33": -0.62, "r51": 0.24}, "ions_parts_pm_per_V": {"r23": 1.59, "r13": 1.14, "r42": 0.59, "r33": -0.56, "r51": 0.4}, "refractive_indices_for_light_polarised": {"along a": 2.522, "along b": 2.511, "along c": 2.541}}, "structure": {"cell": {"a": 4.49, "b": 17.116, "c": 7.728}, "sites": [["Sr", "4a", 0, 0.0436, 0], ["Sr", "4a", 0, 0.2034, 0.3419], ["Ca", "4a", 0, 0.4033, 0.1477], ["P", "4a", 0, 0.1792, 0.7453], ["P", "4a", 0, 0.4407, 0.7902]], "relaxed_in": "r²SCAN+rVV10", "starting_structure": "a calculated one, made by putting other elements into a structure from the Materials Project or the Crystallography Open Database and relaxing it with the learned potential PET-OMat"}, "ground_state": {"method": "r²SCAN+rVV10", "program": "dft", "energy_above_hull_meV_per_atom": 23, "magnetic_order": "none"}, "notes_on_the_results": {"notes": ["The electrons' response keeps r²SCAN's own gap, which is about 1.8 eV on its k-mesh, though a mesh can miss the band edges. The cell is clamped, as above its acoustic resonances, so the part that a piezoelectric strain adds is left out.", "The product n³r is largest for about the same light and field as r.", "The ratio of n³r to the clamped permittivity along the field is largest for about the same light and field as r."]}, "run_times": {"this_property": ["r²SCAN DFPT Raman tensors and χ⁽²⁾ with their ground state (10 atoms, 75 k-points, 486-point k-mesh for the density and further k-points of its own for the field's response): 5.5 min on 16 vCPUs (AMD EPYC).", "r²SCAN+rVV10 finite-difference Γ-point phonons with their ground state (10 atoms, 48 k-points): 53 s on 16 vCPUs (AMD EPYC).", "r²SCAN DFPT permittivity and Born charges with their ground state (10 atoms, 48 k-points, 384-point k-mesh for the density and further k-points of its own for the field's response): 58 s on 16 vCPUs (AMD EPYC).", "Together these used 2.0 vCPU-hours."]}}